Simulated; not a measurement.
{"formula": "VMo2Rh3", "space_group": "Cmmm", "property": "Bader charges", "method": {"name": "r²SCAN, with Bader's analysis of the density", "program": "our DFT code", "known_error": "In our tests on over 100 crystals, our DFT code's and VASP's mean charges of an element differed by 0.01 e in the median, and by about 0.3 e at most, in perchlorates, where our DFT code's match a calculation with all the electrons."}, "notes": ["Sites are numbered by element in the order of the structure's list, and are given only where an element's atoms differ by 0.05 e or more.", "A Bader charge is not an oxidation state: in a salt it's usually smaller, and in an alloy it also counts how the atoms share the space.", "Our own script averages the atoms' charges, and gives any maximum of the density on a bond between two like atoms of a non-metal or metalloid to those atoms.", "Electrons between the atoms, as in an electride, count as an atom's unless the density has a maximum there."], "structure": {"cell": {"a": 3.845, "b": 11.534, "c": 7.651}, "sites": [["V", "4i", 0, 0.3355, 0], ["Mo", "2a", 0, 0, 0], ["Mo", "2d", 0, 0, 0.5], ["Mo", "4j", 0, 0.3334, 0.5], ["Rh", "4l", 0, 0.5, 0.2478], ["Rh", "8n", 0, 0.1674, 0.2437]], "relaxed_in": "r²SCAN", "starting_structure": "a calculated one from the Alexandria database"}, "values": {"mean_charges_e": {"V": 1.07, "Mo": 0.64, "Rh": -0.78}, "charges_of_unlike_sites_e": {"Mo1": 0.54, "Mo2": 0.68, "Mo3": 0.67}, "mean_basin_volumes_Å3": {"V": 9.8, "Mo": 13.5, "Rh": 16.0}}, "ground_state": {"method": "r²SCAN", "program": "our DFT code", "energy_above_hull_meV_per_atom": 29, "magnetic_order": "none"}, "run_times": {"this_property": ["Our DFT code, r²SCAN single point with Bader charges (12 atoms, 600 k-points): 19 s on 16 vCPUs (AMD EPYC)."]}}